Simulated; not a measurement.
{"formula": "PdS", "space_group": "P4_2/m", "property": "point defect", "of": {"defect": "Ni on Pd's site", "site": ["Pd", "2c", 0, 0.5, 0]}, "method": {"name": "HSE06 supercell at one k-point, with the atoms held where r²SCAN left them after a search in PBEsol, and corrected for its size", "program": "VASP 6.6.1, with our DFT code for the band gap and the permittivities, and pydefect 0.10.1 for the correction", "known_error": "Twelve levels of V to Ni in five semiconductors, none an oxide or halide, lay 0.2 eV too near the valence band on average and up to 0.75."}, "notes": ["Charges from +2 to −2 were calculated, in a supercell of 64 atoms whose images lie 11.3 Å apart. There, at one mean-value k-point, away from Γ, VASP relaxed 22 defect structures with PBEsol, and then, with r²SCAN, the best at each charge that the defect held. A relaxation stops, often at its first step in the second functional, once it is predicted to gain under 4 meV more in the first or 8 meV in the second, and that gain is counted. One that runs out of steps may have up to 50 meV left. The size correction (after Kumagai and Oba) uses a static permittivity of 18 to 20 by axis, from our DFT code's perturbation theory with r²SCAN. That functional gives this crystal a direct gap of only 0.29 eV, so the permittivity is a rough one, from a coarse k-mesh that avoids the points of high symmetry. Of three sites it is on the one that is lowest at a charge of 0, by 0.31 and 0.34 eV in PBEsol. Its other charges were started only there, and on another site its levels may differ.", "VASP then ran HSE06 on one of the defect's structures and on the perfect cell, with the atoms held. Those are the states that were stable in r²SCAN or might become so, and the hybrid hasn't tested any other charge. The valence-band top is the perfect cell's highest level, moved by r²SCAN's step from its k-point to the true top, and the gap of 0.9 eV is HSE06's by our DFT code.", "Where Ni has a partly filled d or f shell, its levels are less sure, since its structures and spins are r²SCAN's, and a hybrid too can misplace such a shell.", "An electron that might trap itself beside it wasn't sought. Only the nearest neighbours are listed, so longer bonds may be left out."], "caution": "The crystal's structure or ground state is in some doubt; see the notes after the results.", "values": {"host_band_gap_eV": 0.85, "stable_charges": [0], "transition_levels": []}, "structure": {"cell": {"a": 6.474, "c": 6.636}, "sites": [["Pd", "2c", 0, 0.5, 0], ["Pd", "2e", 0, 0, 0.25], ["Pd", "4j", 0.4681, 0.2573, 0], ["S", "8k", 0.193, 0.3079, 0.2287]], "relaxed_in": "r²SCAN", "starting_structure": "a measured one from the Crystallography Open Database"}, "ground_state": {"method": "r²SCAN", "program": "our DFT code", "energy_above_hull_meV_per_atom": 0, "magnetic_order": "none"}, "notes_on_the_results": {"notes": ["The defect is neutral at every Fermi level, with no level found in the gap. No positive state was found to be stable in the gap. No negative state was found to be stable in the gap.", "Counting from the valence-band top, the study from r²SCAN's energies, in the same gap, has no level in the gap.", "At a charge of 0, it has 4 S at 2.21 Å, where Pd had 4 S at 2.33 Å.", "The remaining notes are on the crystal's structure and ground state.", "In r²SCAN, a gap as narrow as this crystal's is often half the real one, or less."]}, "run_times": {"this_property": ["Our DFT code, r²SCAN single point (16 atoms, 36 k-points): 7 s on 4 vCPUs (Intel Xeon 6975P-C).", "Our DFT code, HSE06 single point with band energies (16 atoms, 54 k-points, bands at 4 k-points): 82 s on 16 vCPUs (AMD EPYC).", "Our DFT code, HSE06 single point (16 atoms, 54 k-points): 77 s on 16 vCPUs (Intel Xeon).", "Our DFT code, r²SCAN single point with band energies (16 atoms, 5×5×5 k-mesh, bands at 4 k-points): 16 s on 4 vCPUs (Intel Xeon Platinum 8488C).", "Our DFT code, r²SCAN DFPT permittivity and Born charges with their ground state (16 atoms, 32 k-points): 11 min on 4 vCPUs (Intel Xeon Platinum 8488C).", "Our DFT code, r²SCAN DFPT Γ-point phonons with their ground state (16 atoms, 32 k-points): 68 min on 4 vCPUs (Intel Xeon Platinum 8259CL).", "pydefect, finite-size charge corrections, 17 runs: 2 to 3 s each on 4 vCPUs, summing to 43 s.", "Its runs, timed or not, include those on the perfect crystal, and the semilocal search for the defect's structures."]}}